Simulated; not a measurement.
{"step": "SiH2OC(CH3)(CHC(CH3)(O))* → acac* + SiH2*", "abbreviations": {"acac": "acetylacetonate, C5H7O2"}, "face": "MnP-type RhSi(011)", "about": "Part of a network of reactions for the thermal atomic layer deposition of RhSi on itself. The slab was cut from the crystal at rev-vdW-DF2's lattice (a = 5.570, b = 3.107, c = 6.393 Å), and is 7.0 Å thick, with its lowest 50% of atoms held and Si outermost. In rev-vdW-DF2 it had the lowest surface energy of 38 endings of 9 low-index faces that aren't polar, each in its smallest cell, at chemical potentials midway between those of the film's equilibria with its two neighbouring solids. In rev-vdW-DF2's tests of this slab with Cl, CO and an adatom, a finer k-mesh than the energies' moved an energy of adsorption by up to 0.02 eV (1.2%), and more held layers by 0.05 eV (3.8%), where the percentages are of those energies' mean size. The film is taken to be this form of the crystal, though it may grow in another, or be amorphous.", "method": "Plane-wave PAW DFT in our DFT code. rev-vdW-DF2 made the structures and vibrations, from starts that learned potentials proposed, and r²SCAN+rVV10, optB88-vdW and RPBE are single points on those structures. optB88-vdW is close kin to rev-vdW-DF2, so their agreement shows little, and RPBE has no dispersion, so it binds large fragments too weakly. A star marks what is adsorbed. Each fragment is alone in its cell on a clean face, where a film that grows is crowded and rough. Energies are electronic, with no zero-point energy unless they say so. The slab is Rh48Si48, with its lowest 48 atoms held, in a cell of 1.58 nm² by 25 Å, with a dipole correction. Its k-mesh is 2×2 shifted for structures and 2×2 shifted for energies, which are extrapolated from a Gaussian smearing of 0.2 eV. Each energy had a search for lower electronic states. rev-vdW-DF2's also tested for a magnet, and the other methods have spin only where it found one. Wavenumbers are with the slab held still, so by the reduced mass the stretch of a bond to one of its atoms is too low, by up to about half where that atom is much the lighter. Reactants and products are each at their lowest found, and apart, from runs that aren't among those timed here. Atoms count as bonded within 1.22 times the sum of their covalent radii plus 0.1 Å, and hollows of different stacking aren't told apart.", "search": "The learned potential PET-MAD began 18 scans and 40 guesses with the bonds half made, and refined the lowest, which it also tried at 24 other places. Another learned potential climbed from 32 copies of the lowest tops. DFT tried 4 of the lowest paths, and a lower one may exist. Moves between sites and conformers are taken to be faster than the step. One calculator jumped between all these structures, which is the likely cause of any warning on its trajectory's energy.", "known_errors": ["Against 15 barriers of small molecules on Ru, Rh, Ir and NiAl, derived from measurements (three are those of functionals that match molecular beams, one of them RPBE), the mean absolute error was 0.41 eV (46% of the mean size) in rev-vdW-DF2, 0.50 (55%) in r²SCAN+rVV10, 0.35 (39%) in optB88-vdW and 0.16 (18%) in RPBE. On average rev-vdW-DF2 put the 7 from the gas 0.56 eV (77%) too low, the 5 splittings on the surface 0.29 eV (31%) too low and the 3 recombinations 0.28 eV (22%) too high. In rev-vdW-DF2, 29 differences between them of over 0.2 eV (0.87 on average) were 58% off, and 86% had the right sign. So rev-vdW-DF2 missed our pass mark (0.2 eV and 25%, with differences under 50% off and 85% right in sign). RPBE met it. Trends between faces are barely tested. No measured case had a halogen, a precursor or a large ligand, or was on Mo or a silicide.", "A random 162 steps were searched again on PET-MAD alone, about three times as hard and from another seed. In rev-vdW-DF2 its top was over 0.1 eV lower (about 14% of a typical barrier) in 24, and that much higher in 11. Only 10 of the lower ones were converged saddles that lead to the products, and those were at most 0.5 eV lower.", "As a test of the program alone, VASP made r²SCAN+rVV10 single points on the same structures for 1099 steps of smaller fragments without spin. Its barriers differed from our DFT code's by a mean 0.004 eV (0.6% of their mean size), and by at most 0.03."], "outcome": "The top is a saddle that was converged on DFT's forces, with a negative curvature along its mode. DFT relaxations from its two sides gave the structures before and after it. Those could stop at 0.05 eV/Å, so either may be a shelf and no true minimum.", "top_above_the_reactants_eV": {"rev-vdW-DF2": 1.18, "r²SCAN+rVV10": 1.29, "optB88-vdW": 1.13, "RPBE": 0.94, "range": "0.35 eV, 31% of their mean size (0.16 eV without RPBE)"}, "reaction_energy_eV": {"rev-vdW-DF2": 0.74, "r²SCAN+rVV10": 0.83, "optB88-vdW": 0.82, "RPBE": 0.91, "range": "0.17 eV, 21% of their mean size (0.09 eV without RPBE)", "signs": "agree"}, "rates": {"about": "By transition-state theory, at kT/h over the highest in free energy of the top and the two sides, with no tunnelling, diffusion or count of equivalent paths. Where two fragments meet, a constant is per site, and is to be multiplied by both coverages. The adsorbate's atoms vibrate harmonically on a rigid slab, with imaginary modes and those under 50 cm⁻¹ raised to that, which understates the entropy of what is loosely bound.", "°C": [200, 300, 400], "forward": {"rev-vdW-DF2_zero_point_change_to_the_top_eV": -0.07, "rev-vdW-DF2_prefactor_over_the_top_at_300_°C_per_s": "3.6e+14", "log10_rate_constant_per_s": {"rev-vdW-DF2": [2.6, 4.8, 6.4], "r²SCAN+rVV10": [1.4, 3.8, 5.5], "optB88-vdW": [3.1, 5.2, 6.7], "RPBE": [3.9, 5.6, 6.9], "range": [2.5, 1.8, 1.4], "range_without_RPBE": [1.7, 1.4, 1.2]}}, "backward": {"rev-vdW-DF2_zero_point_change_to_the_top_eV": -0.03, "rev-vdW-DF2_prefactor_over_the_top_at_300_°C_per_s": "2.3e+14", "log10_rate_constant_per_s": {"rev-vdW-DF2": [10.0, 10.8, 11.4], "r²SCAN+rVV10": [9.7, 10.6, 11.2], "optB88-vdW": [11.2, 11.9, 12.3], "RPBE": [13.0, 13.1, 13.1], "range": [3.3, 2.5, 1.9], "range_without_RPBE": [1.5, 1.3, 1.1]}}}, "in_rev-vdW-DF2": {"apart": {"SiH2OC(CH3)(CHC(CH3)(O))*": "O to 1 Si; C to 1 Si; Si to 2 Rh; H to 1 Rh", "acac*": "O to 1 Si (×2); C to 1 Rh (×2)", "SiH2*": "Si to 2 Rh"}, "along_the_path": {"before": {"eV_against_the_top_on_the_structures_mesh": -0.26, "parting_O14–Si15_Å": 1.74, "bonded": "O to 1 Si; Si to 2 Rh; H to 1 Rh"}, "top": {"eV_against_the_top_on_the_structures_mesh": 0.0, "parting_O14–Si15_Å": 2.08, "bonded": "O to 1 Si (×2); Si to 2 Rh and 1 Si"}, "after": {"eV_against_the_top_on_the_structures_mesh": -0.46, "parting_O14–Si15_Å": 3.24, "bonded": "O to 1 Si (×2); Si to 2 Rh"}}, "at_the_top": {"bonds_to_the_slab_Å": {"O6–Si(s)": [1.75], "O14–Si(s)": [1.86], "Si15–Rh(s)": [2.34, 2.56], "Si15–Si(s)": [2.92]}, "own_bonds_Å": {"C1–C5": 1.49, "C5–O6": 1.32, "C5–C7": 1.41, "C7–C9": 1.39, "C9–C10": 1.48, "C9–O14": 1.36, "O14–Si15": 2.08, "Si15–H16": 1.49, "Si15–H17": 1.51}, "bader_charge_e": -0.56, "bader_charges_e": {"C1": 0.01, "C5": 0.66, "O6": -1.35, "C7": -0.0, "C9": 0.55, "C10": 0.03, "O14": -1.38, "Si15": 1.95}, "work_function_eV": {"clean": 4.84, "with_it": 4.04}, "d_band_centre_of_the_bonded_atoms_when_clean_eV": -2.06, "moment_of_the_cell_μB": 0.42, "largest_move_of_a_slab_atom_Å": 0.16, "wavenumbers_cm-1": "136i 46 51 80 107 118 128 152 159 171 191 251 288 326 359 390 442 468 495 583 598 604 697 819 872 911 914 980 990 999 1010 1132 1225 1296 1322 1341 1350 1399 1404 1418 1437 1524 2054 2140 2877 2900 2954 2958 3045 3046 3088", "structure_Å": "C1 0.00 0.00 2.99; H2 0.29 -0.82 3.65; H3 0.58 -0.07 2.05; H4 0.27 0.97 3.44; C5 -1.45 -0.01 2.66; O6 -1.87 0.97 1.88; C7 -2.33 -0.96 3.23; H8 -1.89 -1.57 4.02; C9 -3.65 -1.25 2.93; C10 -4.45 -2.26 3.66; H11 -5.40 -1.81 4.01; H12 -3.91 -2.69 4.51; H13 -4.74 -3.07 2.96; O14 -4.28 -0.71 1.85; Si15 -5.02 1.16 1.33; H16 -4.32 2.04 2.32; H17 -6.30 0.73 1.99; Si(s) -1.82 1.20 0.15; Si(s) -4.26 -1.39 0.12; Rh(s) -4.09 0.87 -0.80; Rh(s) -6.68 1.90 -0.47"}}, "run_times": ["a search for a fragment's poses with the learned potential PET-MAD (113 atoms): 1,365 s on 16 vCPUs (Intel Xeon).", "a search for a step's saddles with the learned potential PET-MAD (113 atoms): 736 s on 16 vCPUs (AMD EPYC).", "rev-vdW-DF2 search for a saddle and its ends in our DFT code, with the learned potential PET-MAD choosing the steps, 2 runs (113 atoms): 994 to 1,698 s each on 16 vCPUs (AMD EPYC, Intel Xeon).", "rev-vdW-DF2 relaxation of a slab in our DFT code (96 atoms): 34 s on 16 vCPUs (AMD EPYC).", "rev-vdW-DF2 single point on a slab in our DFT code, with a search for lower electronic states, 3 runs (96 to 113 atoms): 30 to 362 s each on 16 vCPUs (AMD EPYC).", "r²SCAN+rVV10 single point on a slab in our DFT code, with a search for lower electronic states, 2 runs (96 to 113 atoms): 138 to 305 s each on 16 vCPUs (AMD EPYC).", "optB88-vdW single point on a slab in our DFT code, with a search for lower electronic states, 2 runs (96 to 113 atoms): 26 to 272 s each on 16 vCPUs (AMD EPYC).", "RPBE single point on a slab in our DFT code, with a search for lower electronic states, 2 runs (96 to 113 atoms): 19 to 149 s each on 16 vCPUs (AMD EPYC).", "searches for saddles and their ends with a learned potential, and not DFT (113 atoms): 24 s on one shared H100.", "rev-vdW-DF2 force constants of an adsorbate by finite differences in our DFT code, 3 runs (113 atoms): 998 to 2,627 s each on 16 vCPUs (Intel Xeon)."]}